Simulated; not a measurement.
{"formula": "Zr6PtSe2", "space_group": "P-62m", "property": "barrier to an atom's migration", "of": {"atom": "Se", "mechanism": "vacancy", "path": "the easiest that leads in all three directions"}, "method": {"name": "r²SCAN in a supercell, on paths from nudged elastic bands in the learned potential PET-MAD", "program": "The DFT code, with UPET 0.3.1 and ASE 3.30 for the paths", "known_error": ""}, "notes": ["The barrier is the least energy, above the lowest form of one isolated vacancy, at which the hops that were found join into one network in three directions. The energy to make the vacancy, its binding to other defects, and zero-point motion are left out.", "The supercell has 54 atoms and repeats every 10.6 Å, with the crystal's lattice held. The vacancy is neutral, since the crystal is a metal.", "The potential's own figures and the size corrections come from structures that the learned potential PET-MAD relaxed and DFT didn't. The potential was trained on r²SCAN.", "Each energy has its own size correction, for the strain between the defect and its periodic copies, which the potential finds in a cell of 216 atoms.", "The search follows a limited number of forms and hops, and can miss a lower path.", "Fixed settings of the search for hops, unless a run says otherwise: BFGS relaxes the defect's forms to 0.015 eV/Å or for 150 steps, whichever comes first. Each hop is first relaxed halfway along, in up to 5 of the roomiest ways past the atoms in between. Only hops that may bear on a barrier, and a few more, get a band, by one of those ways. Another way gets one only if its middle lies below that band's top, so a lower way can be missed. A band starts with 5 to 9 images between its ends, and has springs of 1 eV/Å² and the improved tangent. FIRE moves it to 0.3 eV/Å or for 25 steps, and then, with its top image climbing and looser limits for the others, to 0.04 eV/Å or for 80 steps. A band that passes a resting place is split there. A top image that hasn't settled is then moved on its own, by BFGS. A hop is given up if its ends relax to other places, if over 0.12 eV/Å is left on its top image, or if an atom jumps over 2.2 Å between images. In a larger cell BFGS relaxes each form and saddle to 0.01 eV/Å or for 110 steps, with a saddle kept from moving along its unstable mode, or along its band if none is found. It counts as lost there if its fastest atom's distance to one of its 4 nearest neighbours changes by over 0.3 Å. Any band still running 120 minutes into the search is stopped, and so is any relaxation at 180 minutes.", "Fixed settings of the denser bands in PET-MAD: up to 12 hops that still have no saddle, and may decide the easiest path or the barrier that was asked for, get such bands from two starts, and keep the lower. Those have 7 to 35 images between their ends, whatever number the run has set, and springs of 5 eV/Å². FIRE moves them whole for up to 250 steps, and only then do their top images climb, by BFGS. They are given up 220 minutes into the search, and in this potential the search's other two limits on time are 180 minutes longer than usual.", "Fixed settings of DFT's correction of a hop: it takes up to 10 quasi-Newton steps, which start from the potential's force constants and move no atom over 0.2 Å. They end once the next is predicted to change the energy by under 0.02 eV, or 0.06 after the last that is allowed, and that change is added. A saddle whose first forces reach 0.15 eV/Å (rms) is also tested by a step off it, if any step is left.", "The values leave out spin–orbit coupling."], "values": {"barrier_in_all_three_directions_eV": 3.04, "hops_calculated_in_DFT": [{"between": "two Se sites", "length_Å": 4.34, "direction": "along ⟨1 −1 0⟩", "saddle_above_the_lowest_form_eV": 3.04}], "neighbours_of_the_moving_atom": {"at_the_limiting_saddle": "5 Zr at 2.45 to 2.65 Å and 2 Pt at 3.52 to 3.56 Å", "nearest_other_atom_there": "Zr at 4.38 Å", "nearest_Zr_there_had_they_not_moved": "1.85 to 2.68 Å", "nearest_Zr_when_it_is_on_its_lattice_site": "9 at 2.84 to 2.92 Å"}, "size_correction_in_the_barrier_eV": -0.1, "by_the_learned_potential_alone": {"barrier_in_all_three_directions_eV": 2.96, "energies_along_the_limiting_hop_without_size_correction_eV": [0.03, 0.59, 1.77, 2.65, 2.99, 3.07, 2.99, 2.62, 1.71, 0.54, 0.0], "limiting_hop_bows_by_Å": 0.7}}, "structure": {"cell": {"a": 7.525, "c": 3.703}, "sites": [["Zr", "3f", 0.4158, 0, 0], ["Zr", "3g", 0.743, 0, 0.5], ["Pt", "1a", 0, 0, 0], ["Se", "2d", "1/3", "2/3", 0.5]], "relaxed_in": "r²SCAN", "starting_structure": "a calculated one from the Alexandria database"}, "ground_state": {"method": "r²SCAN", "program": "dft", "energy_above_hull_meV_per_atom": 50, "magnetic_order": "none"}, "notes_on_the_results": {"notes": ["The path also needs 1 other kind of hop, with a lower saddle, which this calculation left to the potential.", "On the potential's vacancy and saddle, r²SCAN found forces of 0.13 eV/Å (rms). Relaxing them in r²SCAN moved atoms by up to 0.07 Å. That took 1 step for the vacancy and 1 step for the saddle.", "Of 3 candidate hops, the potential has a finished band for each. With no correction for the cell's size, it has the limiting hop's top at 3.07 eV. The lowest hops that this calculation left to the potential are one of 3.70 Å along c, with its top at 1.04 eV; one of 5.71 Å, at 4.64 eV.", "The easiest path, which crosses the crystal along c, takes 0.94 eV, by a calculation that rests partly on structures which only the potential relaxed.", "In the supercell the potential has 1.04 eV for the saddle that limits its own easiest path, and on the same structures, with no atom moved, a second potential, PET-OMat, has 0.81 eV."]}, "run_times": {"this_property": ["The learned potential PET-MAD, relaxations and nudged elastic bands for a vacancy's hops, then single points of the smaller cell in PET-OMat (53 atoms, at least 3 paths, minima and saddles relaxed again with 215 atoms): 8.9 min on 16 vCPUs (AMD EPYC).", "The learned potential PET-MAD, finite-difference Hessian to precondition DFT's steps, 2 runs (53 atoms): 32 to 45 s each on 4 vCPUs (AMD EPYC).", "r²SCAN single point, 5 runs (53 atoms, 50 k-points): 61 s to 2.9 min each on 16 vCPUs (Intel Xeon), summing to 8.9 min.", "Together these used 4.8 vCPU-hours."]}}